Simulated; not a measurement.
{"formula": "Fe3Pt7", "space_group": "C2/m", "property": "orbital make-up of the electronic states", "method": {"name": "r²SCAN, with Löwdin's projections of the states", "program": "our DFT code", "known_error": "In our tests on 61 crystals, our DFT code and VASP agreed within 0.05 eV on a centre and 1 point on a share nine times in ten, but another choice of orbitals often changes a share by 10 to 60% of itself, and typically moves a centre by 0.1 eV, or by 0.3 for an early metal's d and 0.7 for a metal's p."}, "notes": ["Our DFT code projects the states on free atoms' orbitals, made orthogonal by Löwdin's method, and our own script averages over energy, so counts and shares are approximate.", "A shell's centre is the mean energy of the middle 80% of its filled states, over all its element's atoms, and its marks are the means around their 10% and 90% points. Its count includes its share of the bonds, so a formally empty shell has one too.", "Energies are from the Fermi level, and states are counted down to −12 eV. A shell may have gaps between its marks, so its centre is a mean and needn't be a level. Weight in a distant band can pull a mark far out, and the centre too.", "Densities of states are of both spins, and are converged to about 5%, except beside narrow peaks and in dips. Those at the Fermi level are averaged over about 0.1 eV, so beside a steep edge they take in its tail.", "The rest of the states lies in shells that aren't named, such as most elements' outer s, or in no orbital, as between the atoms. Most metals' empty p shells aren't projected on, so their neighbours' counts and shares take in part of that weight.", "These states are calculated without spin–orbit coupling, which would split Pt 5d.", "The remaining notes are on the crystal's structure and ground state.", "r²SCAN puts the magnetic metals Cr, Fe and Co too low in energy beside many of their compounds, so one that has been made can seem unstable, most of all where that element is among its competing phases.", "r²SCAN can give a metal moments that are too large, or that the real one lacks, and can choose the wrong order."], "values": {"filled_shells": {"Fe 3d": {"electrons_per_atom": 6.4, "centre_eV": -3.78, "lower_mark_eV": -5.9, "upper_mark_eV": -1.1}, "Pt 5d": {"electrons_per_atom": 9.0, "centre_eV": -3.55, "lower_mark_eV": -6.1, "upper_mark_eV": -1.0}}, "states_at_the_fermi_level_per_eV_per_atom": 0.54, "mean_states_per_eV_per_atom_in_ranges_from_the_fermi_level": {"−1.5 to 0 eV": 0.98, "−0.3 to 0 eV": 0.65, "0 to 0.3 eV": 0.55, "0 to 1.5 eV": 0.9}, "shares_at_the_fermi_level_percent": {"Pt 5d": 56, "Fe 3d": 26, "the rest": 18}, "states_at_the_fermi_level_per_eV_per_atom_of_its_element": {"Fe 3d": 0.47, "Pt 5d": 0.44}}, "structure": {"cell": {"a": 12.458, "b": 7.736, "c": 6.053, "beta": 91.43}, "sites": [["Fe", "4g", 0, 0.2325, 0], ["Fe", "4i", 0.2489, 0, 0.515], ["Fe", "4i", 0.3421, 0, 0.0996], ["Pt", "4i", 0.0528, 0, 0.3053], ["Pt", "4i", 0.1498, 0, 0.8908], ["Pt", "4i", 0.452, 0, 0.7426], ["Pt", "8j", 0.0999, 0.2685, 0.6054], ["Pt", "8j", 0.1997, 0.2471, 0.2029]], "relaxed_in": "r²SCAN", "starting_structure": "a calculated one from the Alexandria database"}, "ground_state": {"method": "r²SCAN", "program": "our DFT code", "energy_above_hull_meV_per_atom": 39, "magnetic_order": "ferromagnetic"}, "notes_on_the_results": {"notes": ["Within 1.5 eV of the Fermi level the density of states, per eV and atom and averaged over about 0.1 eV, is highest (1.39) at the lower end of that range. Within 1.5 eV of the Fermi level it is lowest (0.54) at +0.05 eV."]}, "run_times": {"this_property": ["Our DFT code, r²SCAN single point with density of states (20 atoms, 6×6×6 k-mesh, 1,100-point k-mesh for the density of states, spin-polarised): 8.8 min on 16 vCPUs (AMD EPYC)."]}}